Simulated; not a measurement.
{"material": "amorphous Al₆₇Si₂₆B₇ oxynitride with 48% N", "family": "silicate glasses and oxynitrides", "design": {"base": "Al", "second": "Si", "second_percent": 26, "third": "B", "third_percent": 7, "fourth": null, "fourth_percent": 0, "nitrogen": 48}, "nominal_atomic_percent": {"Al": 28.95, "B": 3.02, "N": 27.26, "O": 29.53, "Si": 11.23}, "method": "The learned potential PET-MAD-S 1.6 cooled 6 melts of about 102 atoms (starting temperature 3800 to 4300 K) at 100 to 120 K/ps, with its pressure corrected to DFT's, to 45% of their starting temperature, and then to 300 K in a few ps. r²SCAN+rVV10 then relaxed each glass's atoms and volume at 0 K. Springs kept the hot anions from pairing. So fast a quench leaves more disorder than a real glass has, and the composition may really crystallise or unmix. VASP then calculated the cells in r²SCAN+rVV10 at one k-point, without spin. A cell counts as relaxed if no force is over 0.15 eV/Å. A learned potential proposes how the ions follow a strain or a field, and directions in which it slides are pinned. That can leave one cell's modulus a fifth too high. The moduli are Voigt's averages, an upper bound. Neighbours are counted within 1.32 times the cation's usual distance to its three nearest anions, and their means are over the cations. The mean bond length averages each kind of bond's median. The formation energy is from the elements' crystals and molecules, whose runs had their own cutoff and k-meshes, with no correction. The electrons' responses are plain r²SCAN's. The spectrum is of independent electrons on a finer mesh, with the empty bands raised by HSE06's shift. Tauc's line is fitted where α is 30,000 to 200,000 per cm, and no gap is given where it ends well below the cells' lowest transitions. The index is at 633 nm, from ε∞ in a finite field, with that spectrum's dispersion.", "check_against_measurements": {"summary": "Against measurements on dense films and bulk glasses of oxides and oxynitrides, this method's mean error, and its root-mean-square error in a change, were: density 1% low and 5% (45 cases); Young's modulus 18% low and 21% (29 cases); index 1% high and 3% (34 cases); dielectric constant κ 3% low and 37% (76 cases); Tauc gap 13% low and 23% (31 cases, and 1 with no value). Over amorphous materials of all sorts, they were 1% high and 2% for 50 bond lengths, and 1% high and 13% for 53 coordination numbers. No formation energy or thermal conductivity was compared.", "properties": {"density": {"bar": "met", "least_change_taken_as_resolved": "12%"}, "Young's modulus": {"bar": "missed, with an error in a change of 21% (23% among films), against a bar of 11% and 64% for predicting no change", "least_change_taken_as_resolved": "26%"}, "refractive index": {"bar": "missed, with an error in a change of 4.1% among films, against a bar of 3.5% and 19% for predicting no change", "least_change_taken_as_resolved": "7%"}, "dielectric constant κ": {"bar": "missed, with an error in a change of 37% (45% among films), against a bar of 15% and 90% for predicting no change", "least_change_taken_as_resolved": "57%"}, "Tauc gap": {"bar": "missed, with an error in a change of 23%, against a bar of 9% and 39% for predicting no change", "least_change_taken_as_resolved": "26%"}, "mean bond length": {"bar": "missed, with an error in a change of 2.7% among films, against a bar of 2% and 22% for predicting no change", "least_change_taken_as_resolved": "4%"}, "mean coordination number": {"bar": "missed, with an error in a change of 13% (15% among films), against a bar of 10% and 69% for predicting no change", "least_change_taken_as_resolved": "17%"}}}, "caution": "Some of these results are doubtful; see the notes after them.", "density_g_per_cm3": {"mean": 2.968, "standard_error": 0.034, "cells": 6}, "youngs_modulus_gpa": {"mean": 174.532, "standard_error": 6.338, "cells": 6}, "refractive_index": {"mean": 1.848, "standard_error": 0.007, "cells": 4}, "static_dielectric_constant": {"mean": 8.798, "standard_error": 0.338, "cells": 4}, "tauc_gap_ev": {"mean": 4.798, "standard_error": 0.113, "cells": 4}, "mean_coordination": {"mean": 4.129, "standard_error": 0.029, "cells": 6}, "mean_bond_length_angstrom": {"mean": 1.793, "standard_error": 0.001, "cells": 6}, "formation_energy_ev_per_atom": {"mean": -2.137, "standard_error": 0.014, "cells": 6}, "reuss_lower_bound_on_youngs_modulus_gpa": 163.158, "neighbours": {"Al": {"N": {"number": 2.142, "median_distance_angstrom": 1.889}, "O": {"number": 2.153, "median_distance_angstrom": 1.818}}, "B": {"N": {"number": 2.0, "median_distance_angstrom": 1.456}, "O": {"number": 1.0, "median_distance_angstrom": 1.406}}, "N": {"Al": {"number": 2.271, "median_distance_angstrom": 1.889}, "B": {"number": 0.217, "median_distance_angstrom": 1.456}, "Si": {"number": 1.018, "median_distance_angstrom": 1.717}}, "O": {"Al": {"number": 2.106, "median_distance_angstrom": 1.818}, "B": {"number": 0.1, "median_distance_angstrom": 1.406}, "Si": {"number": 0.594, "median_distance_angstrom": 1.667}}, "Si": {"N": {"number": 2.449, "median_distance_angstrom": 1.717}, "O": {"number": 1.551, "median_distance_angstrom": 1.667}}}, "spectrum": {"note": "Near and below the gap it includes the defect states that so fast a quench leaves.", "photon_energy_ev": [3.8, 4.3, 4.8, 5.3, 5.8, 6.3, 6.8, 7.3, 7.8], "epsilon_2": [0.0, 0.012, 0.043, 0.152, 0.314, 0.617, 0.939, 1.419, 1.935]}, "notes_on_the_results": {"known_limit": "Over the 6 cells of amorphous Al₆₇Si₂₆B₇ oxynitride with 48% N, 2 of the 18 B atoms have only two neighbours. The learned potential's fast quench often leaves such atoms, so boron's coordination here, and the properties that depend on it, needn't be a real glass's.", "remarks": ["HSE06's highest filled and lowest empty levels at Γ, which may be a defect's, lie 4.48, 3.98, 4.45, 3.99 eV apart in the cells. It puts the six levels on each side of the gap 0.91 eV further apart, on average, than r²SCAN does.", "Tauc's line is fitted to the cells' mean r²SCAN spectrum of independent electrons, raised by that much, where α is 30,000 to 200,000 cm⁻¹. α first reaches 10,000 cm⁻¹ at 5.00 eV and 100,000 cm⁻¹ at 6.45 eV.", "The cells' own indices are 1.835, 1.847, 1.868, 1.844, and those cells' mean density is 3.009 g/cm³."]}, "run_times": ["melt and quench on the learned potential PET-MAD-S 1.6 (with VASP's single points, to correct its pressure), 6 runs (97 to 104 atoms): 2,701 to 3,795 s each on 4 vCPUs (Intel Xeon).", "r²SCAN+rVV10 relaxation in VASP, 6 runs (97 to 104 atoms): 222 to 328 s each on 16 vCPUs (AMD EPYC, Intel Xeon).", "r²SCAN response to a field in VASP, 4 runs (97 to 104 atoms): 731 to 1,380 s each on 16 vCPUs (AMD EPYC).", "r²SCAN+rVV10 force constants in VASP, 4 runs (97 to 104 atoms): 549 to 724 s each on 16 vCPUs (AMD EPYC).", "r²SCAN+rVV10 elastic constants in VASP, 6 runs (97 to 104 atoms): 556 to 990 s each on 16 vCPUs (AMD EPYC, Intel Xeon).", "HSE06 levels in VASP, 4 runs (97 to 104 atoms): 88 to 157 s each on 16 vCPUs (AMD EPYC, Intel Xeon).", "r²SCAN optical spectrum in VASP, 4 runs (97 to 104 atoms): 354 to 478 s each on 16 vCPUs (AMD EPYC, Intel Xeon)."]}